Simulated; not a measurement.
{"formula": "Co3Sn2S2", "space_group": "R-3m", "property": "relaxed structure and ground state", "method": {"name": "MS2", "program": "VASP 6.6.1", "in_general": "The crystal is relaxed with density functional theory in VASP, a plane-wave PAW code, using MS2, a meta-GGA functional, with spin. DFT starts from a learned potential's guess (PET-MAD or PET-OMat) where that lies near the starting structure, and from the starting structure too where the guess goes far. A few collinear magnetic orders are tried wherever a moment survives, and the relaxation keeps the starting symmetry unless such an order lowers it. All this is at 0 K, for perfectly ordered crystals, without zero-point energy, spin–orbit coupling, a Hubbard U or long-range dispersion forces. VASP gives the energies, forces and stresses, and our own optimiser moves the atoms and the cell, with the stress corrected for the finite cutoff. In our tests, runs on one structure settled in states up to 0.17 eV per atom apart, and volumes were up to 8% too small.", "caveats": ["The ground state's runs didn't search the filling of the open d or f shell, so a state of lower energy, perhaps with a gap, may have been missed.", "In our tests on magnetic metals, MS2's runs in VASP on one structure settled in states up to 0.17 eV per atom apart."]}, "caution": "Some of these results are doubtful; see the notes after them.", "values": {"volume_Å3_per_atom": 15.53, "density_g_per_cm3": 7.31, "formation_energy_eV_per_atom": -0.34, "band_gap_eV": 0.0, "magnetic_order": "ferromagnetic", "net_spin_moment_μB_per_formula_unit": 1.0, "largest_atomic_spin_moment_μB": 0.42}, "structure": {"cell": {"a": 5.359, "c": 13.108}, "sites": [["Co", "9d", 0.5, 0, 0.5], ["Sn", "3a", 0, 0, 0], ["Sn", "3b", 0, 0, 0.5], ["S", "6c", 0, 0, 0.2818]], "relaxed_in": "MS2", "starting_structure": "a measured one from the Crystallography Open Database", "before_relaxation": {"space_group": "R-3m", "cell": {"a": 5.357, "c": 13.127}, "sites": [["Co", "9d", 0.5, 0, 0.5], ["Sn", "3a", 0, 0, 0], ["Sn", "3b", 0, 0, 0.5], ["S", "6c", 0, 0, 0.283]]}}, "measured": ["Measured at an unlisted temperature: a = 5.357 Å and c = 13.127 Å (Solid State Sciences 11, 513, 2009; COD 1528948). The relaxed volume is 0.1% smaller. In the measured cell, the relaxed fractional coordinates put every atom within 0.02 Å of its measured place."], "notes_on_the_results": {"notes": ["Relaxed Co₃Sn₂S₂: space group R-3m, 7 atoms in the primitive cell, 15.53 Å³ per atom, 7.31 g/cm³", "Neighbours: Co has 2 S at 2.16 Å (180° apart), 4 Sn at 2.68 Å and 4 Co at 2.68 Å. Sn1 has 6 Co at 2.68 Å and 6 S at 3.17 Å [2 more S at 3.69 Å]. Sn2 has 6 Co at 2.68 Å and 2 S at 2.86 Å. S has 3 Co at 2.16 Å and 4 Sn (1 at 2.86 and 3 at 3.17 Å). The shortest Sn–Sn distance is 3.79 Å.", "Formation energy: −0.340 eV per atom, from ferromagnetic fcc Co (space group Fm-3m, not its usual form), white Sn (space group I4_1/amd; MS2 puts this form 101 meV per atom lower than grey Sn) and orthorhombic S₈ (space group Fddd).", "Magnetism: undecided, since the lowest states are too close to rank with confidence. One has opposed spins and no net moment, and the results here are for another, which is ferromagnetic, with a net moment of 1.00 μB per formula unit (μ₀M = 0.107 T). The moments within atomic spheres, whose radii are about 0.4 of each atom's shortest bond and so grow with it, are Co 0.42 μB.", "This is the lowest state found from ten collinear starts. On the structure relaxed from parallel spins, rougher runs with fewer k-points give the states these energies in meV per Co, by the share of Co–Co pairs that are opposed: parallel, 0; none at 2.68 Å and half at 4.64 Å, +2.3; 1/3 at 2.68 Å and half at 4.64 Å, +29; 1/3 at 2.68 Å and 3/4 at 4.64 Å, +35. With each relaxed and with the full k-points, the best other state lies 1.4 meV per Co higher. The list leaves out further states, from +39 up.", "Band gap (MS2): none, as the valence and conduction bands overlap, by at least 0.35 eV. The density of states at the Fermi level, averaged over about 0.1 eV, is 0.19 per eV per atom. Its spin polarisation is 100%, in favour of the majority spin. It is a half-metal: the minority spin has a gap of 0.70 eV, with the Fermi level 0.35 eV above the gap's lower edge."]}, "run_times": {"this_calculation": ["VASP, MS2 single point, 4 runs (7 atoms, light settings): from 2.5 min (6×6×6 k-mesh) to 9.8 min (400 k-points, spin-polarised) on 4 vCPUs (AMD EPYC), summing to 23 min.", "VASP, MS2 single point, 12 runs (spin-polarised): from 5.3 min (14 atoms, 108 k-points, light settings) to 2.1 h (28 atoms, 100 k-points, light settings) on 16 vCPUs, summing to 4.8 h.", "The learned potential PET-OMat, finite-difference Hessian to precondition DFT's relaxation, 4 runs: from 8 s (14 atoms) to 10 s (7 atoms) on 4 vCPUs (AMD EPYC), summing to 35 s.", "VASP, MS2 relaxation (7 atoms, 6×6×6 k-mesh, spin-polarised, 4 steps): 14 min on 16 vCPUs (AMD EPYC).", "VASP, MS2 relaxation, 3 runs (14 atoms, spin-polarised): from 24 min (256 k-points, 3 steps) to 39 min (216 k-points, 3 steps) on 32 vCPUs (AMD EPYC), summing to 92 min.", "VASP, MS2 single point with band energies (7 atoms, 8×8×8 k-mesh, bands at 543 k-points, spin-polarised): 35 min on 16 vCPUs (AMD EPYC).", "Together these used 140 vCPU-hours."]}}